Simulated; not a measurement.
{"film": "amorphous As₂Se₃", "gas": "Ar", "method": "Plane-wave PAW DFT in VASP 6.6.1, at Γ, in fixed periodic cells with one neutral molecule or atom of the gas. The learned potential PET-MAD-S 1.6, with D3, proposed the sites and paths, and chose the optimiser's steps. Any structure here was then relaxed on r²SCAN+rVV10's own forces, with a cutoff of 400 eV and VASP's standard PAW datasets for most non-metals. Those settings also gave the vibrations, and leave multiple bonds such as N₂'s about 1% too long. Energies are single points at those structures, with more accurate datasets and a cutoff of 600 eV, in r²SCAN+rVV10, rev-vdW-DF2, PBE0-D3(BJ) and r²SCAN. The last lacks long-range dispersion, and any of them may prefer another site or path than the first's. Spin is assumed to be absent. Energies have no zero-point or thermal term, unless they say so.", "cells": "The film is modelled by 6 periodic cells, with no surface, which were chosen from 10 for a low energy and a wide gap. First a learned NEP potential quenched them from the melt at a median of about 0.5 K/ps under 0.3 GPa, and the learned PET-MAD-S 1.6 annealed those. r²SCAN, in an earlier build of our DFT code, then aged each by keeping whichever of over 100 local disturbances lowered it, and r²SCAN+rVV10 relaxed it to zero stress. This case tried 5 of them, with their atoms relaxed again in VASP.", "check_against_measurements": "This case has no verdict of its own. r²SCAN+rVV10's medians, with zero-point energy, were compared with measurements by marks that were set beforehand. Plain, melt-quenched amorphous SiO₂ passes, against silica glass. For He, Ne, H₂, O₂, Ar and N₂ the barriers to diffusion are off by 0.11 eV (14%) on average, and the permeabilities, at 200 to 1,000 °C, by a factor of 5. With Kr too, the permeabilities' activation energies are off by 0.16 eV (19%). Ar's barriers are too high, and O₂'s and N₂'s too low. SiO₂ of ordinary density that was built by bond switching is too open: its permeabilities are about 30 times too high, and their activation energies just miss their mark of 25%. A looser set of four barriers to diffusion, whose real films may differ from these cells, is off by 44%, and misses its mark of 35%. He's in amorphous ZrSiO₄ is within 1%, and water's is too low by under 10% in SiO₂ and by about a quarter in porous SiCOH, but H₂'s in hydrogenated carbon is six times too high. Against membranes that probably have pores or defects, with no mark, the activation energies of He and H₂ in SiC:H are six to eight times too high, and in the most methylated SiCOH, He's is about 20% too high and CO₂'s a third of the measured one. So a deposited film may pass a gas far more easily than these cells do.", "known_errors": "These are of the barrier to permeation in r²SCAN+rVV10, with percentages of the values' mean size. A case's cells scatter by 0.42 eV (37%) on average, as a standard deviation, so a median of five is itself rough. In cells of 22 films, nearly all of light elements, eight k-points or single points in a second code (our DFT code) each moved it by under 0.01 eV (under 1%) on average. Relaxing at the final settings moved it by 0.02 eV (1%), mostly through one cell that fell by a fifth. In the learned potential, eight copies of the cell with one molecule lowered it by 0.04 eV (3%) on average, and by up to 0.12 eV, in the 20 that converged. A harder search from another seed gave the same value, to 0.03 eV, in 24 of 28 cells, a lower one in two, a higher one in one, and no path in one. ", "film_alone": {"atoms_in_a_cell": {"As": 42, "Se": 63}, "density_g_per_cm3": 4.41, "median_gap_at_Γ_eV": {"r²SCAN+rVV10": 1.4, "rev-vdW-DF2": 1.16, "PBE0-D3(BJ)": 2.58, "r²SCAN": 1.42}}, "definitions": "A cell's path is the lowest that was found on which the gas can go on without end, in any one direction, through the periodic film. A window is a narrow place between two voids, and a top is a maximum of the energy along a path. The barrier to permeation is the highest top's energy minus the free gas's, and is negative where the whole path lies below that. The barrier to diffusion is that top's energy minus the cell's lowest site's, for a gas that has come to equilibrium among the sites. The gas has to stay whole, with no new covalent bond, though it may bind to a metal's ion, and H₂O, NH₃, HF and H₂ to any cation. Nothing here includes pinholes, cracks, grain boundaries, pores wider than a cell or transport after a reaction, any of which can carry far more in a real film. The potential searched the windows, dropping any hop in which the gas reacts, and it alone shows that a path joins up. DFT converged those of its tops that could be the highest, and their rivals, and then relaxed to both sides of the highest. A ring is a loop of the film's bonds at that top. The gas is followed in straight lines from the top to the minima on both sides, and may cross the smallest ring well before or after the top, which counts only if that ring is still whole. A larger ring is also named if one was found around the gas at the top. A top's lowest vibration is taken for the one along the path, and is left out. The gas's vibrations are harmonic, with the film held. One whose force constant is negative or under 0.05 eV/Å² is listed as soft, and is raised to that wherever it's used. The film's strain energy is that of its atoms as they stand, with the gas taken away, minus the relaxed film's. Two of the film's atoms count as bonded up to 0.33 Å beyond their covalent radii's sum, but not a metal to a metal, Si or Ge, nor two cations that only share an edge. A bond is listed as broken or made only if their distance also changes by more than 0.5 Å.", "cells_with_a_value": 5, "doubts": ["Some of these results are doubtful; see the notes after them."], "median_barrier_to_permeation_eV": {"r²SCAN+rVV10": 0.99, "rev-vdW-DF2": 0.88, "PBE0-D3(BJ)": 0.93, "r²SCAN": 1.22}, "methods_with_dispersion_agree_on_that": {"on_the_sign": true, "spread_eV": 0.11, "as_a_percent_of_r²SCAN+rVV10's": 11}, "median_barrier_to_diffusion_eV": {"r²SCAN+rVV10": 1.07, "rev-vdW-DF2": 0.93, "PBE0-D3(BJ)": 1.0, "r²SCAN": 1.07}, "r²SCAN+rVV10's_medians_with_the_gas's_zero-point_energy_eV": {"permeation": 1.01, "diffusion": 1.07}, "rough_permeability": {"about": "By transition-state theory at each cell's highest top alone: (kT/h) × (q_top/q_gas) × exp(−E/kT) × L²/(3V) ÷ RT. E is the barrier to permeation with no zero-point energy, L the path's repeat and V the cell's volume. q_top is the partition function of the gas's vibrations there, less the lowest, and q_gas the free ideal gas's in a unit volume, both from the bottoms of their wells. Every method takes r²SCAN+rVV10's vibrations. For a dilute gas, the flux through a film is this times the difference in pressure, divided by the thickness. It leaves out other paths and tops, tunnelling, the film's own motion and any change in the film on heating. It's therefore uncertain by a power of ten at best, and by many where the barrier is high, the film is cold or the cells differ.", "median_log10_of_mol_per_m_s_Pa": {"25 °C": {"r²SCAN+rVV10": -31.0, "rev-vdW-DF2": -29.3, "PBE0-D3(BJ)": -30.0, "r²SCAN": -34.9}, "200 °C": {"r²SCAN+rVV10": -24.7, "rev-vdW-DF2": -23.7, "PBE0-D3(BJ)": -24.1, "r²SCAN": -27.1}, "400 °C": {"r²SCAN+rVV10": -21.5, "rev-vdW-DF2": -20.8, "PBE0-D3(BJ)": -21.1, "r²SCAN": -23.2}}, "r²SCAN+rVV10's_in_each_cell": {"25 °C": [-31.8, -31.0, -32.9, -29.7, -28.5], "200 °C": [-25.2, -24.7, -25.9, -23.8, -23.1], "400 °C": [-21.9, -21.5, -22.4, -20.8, -20.3]}}, "by_cell": {"cell 1": {"search": "The potential tried 98 windows and relaxed 79 hops among 81 sites, in 44,049 force calls. The path repeats after 14.0 Å. DFT was run at 6 of its 8 tops, and at 16 of rival paths.", "highest_top": {"energy_above_the_free_gas_eV": {"r²SCAN+rVV10": 1.03, "rev-vdW-DF2": 0.88, "PBE0-D3(BJ)": 0.93, "r²SCAN": 1.27}, "r²SCAN+rVV10": {"it_is": "the highest of a few structures that were relaxed across the path, as no saddle converged near the proposed one", "zero-point_energy_above_the_free_gas's_eV": 0.02, "gas's_wavenumbers_per_cm": [130, 170], "nearest_contacts_Å": "Ar···Se 3.04, Ar···As 3.25, Ar···Se 3.27, Ar···Se 3.29, Ar···Se 3.29, Ar···Se 3.37", "gas's_Bader_charge": -0.05, "from_its_centre_to_the_untouched_film's_nearest_atom_Å": 1.85, "film's_largest_move_Å": "Se 2.29", "film's_strain_energy_eV": 0.76, "film's_bonds_changed": "none", "film's_atoms_within_4_Å_of_that_centre": "Se -1.69 -2.45 -0.60; As 1.70 -1.47 2.34; Se 0.94 3.13 0.14; Se 0.99 0.78 3.04; Se 3.27 -0.04 -0.39; Se -2.40 2.06 -1.14; Se 0.00 1.53 -3.38; Se -2.41 2.68 1.14; Se 1.32 -2.63 -2.37; As -0.45 3.37 -1.84; As 3.01 2.35 -0.84"}}, "barrier_to_diffusion_eV": {"r²SCAN+rVV10": 1.09, "rev-vdW-DF2": 0.92, "PBE0-D3(BJ)": 1.0, "r²SCAN": 1.1}, "the_step_across_that_top_in_r²SCAN+rVV10": {"gas's_move_Å": 4.1, "film's_largest_move_Å": 1.7, "smallest_ring_found_that_the_gas_passes_through": "our search found none, but can miss a large one", "top_above_the_minima_on_its_two_sides,_at_the_relaxations'_settings_eV": [0.21, 0.31]}}, "cell 2": {"search": "The potential tried 74 windows and relaxed 58 hops among 62 sites, in 31,972 force calls. The path repeats after 14.4 Å. DFT was run at 4 of its 10 tops, and at 4 of rival paths.", "highest_top": {"energy_above_the_free_gas_eV": {"r²SCAN+rVV10": 0.99, "rev-vdW-DF2": 0.94, "PBE0-D3(BJ)": 0.95, "r²SCAN": 1.22}, "r²SCAN+rVV10": {"it_is": "the highest of a few structures that were relaxed across the path, as no saddle converged near the proposed one", "zero-point_energy_above_the_free_gas's_eV": 0.02, "gas's_wavenumbers_per_cm": [90, 190], "nearest_contacts_Å": "Ar···As 2.95, Ar···Se 3.08, Ar···Se 3.34, Ar···As 3.45, Ar···As 3.48, Ar···Se 3.50", "gas's_Bader_charge": -0.05, "from_its_centre_to_the_untouched_film's_nearest_atom_Å": 2.2, "film's_largest_move_Å": "Se 1.51", "film's_strain_energy_eV": 0.78, "film's_bonds_changed": "none", "film's_atoms_within_4_Å_of_that_centre": "As -2.85 0.74 0.23; Se 2.98 -0.29 -0.74; Se -1.56 -1.14 -2.73; As 1.16 2.63 1.90; As 0.29 -2.20 2.68; Se 1.92 -2.76 0.97; Se -3.04 -1.67 0.65; Se 1.55 -0.25 3.30; Se -2.37 1.21 2.55; As 0.26 1.76 -3.25; As 3.32 -0.90 1.58; Se -1.21 3.20 2.05"}}, "barrier_to_diffusion_eV": {"r²SCAN+rVV10": 1.01, "rev-vdW-DF2": 0.93, "PBE0-D3(BJ)": 0.98, "r²SCAN": 1.01}, "the_step_across_that_top_in_r²SCAN+rVV10": {"gas's_move_Å": 4.9, "film's_largest_move_Å": 2.3, "smallest_ring_found_that_the_gas_passes_through": "our search found none, but can miss a large one", "top_above_the_minima_on_its_two_sides,_at_the_relaxations'_settings_eV": [0.88, 0.12]}}, "cell 3": {"search": "The potential tried 87 windows and relaxed 41 hops among 41 sites, in 27,454 force calls. The path repeats after 14.6 Å. DFT was run at 2 of its 5 tops, and at 2 of rival paths.", "highest_top": {"energy_above_the_free_gas_eV": {"r²SCAN+rVV10": 1.09, "rev-vdW-DF2": 0.99, "PBE0-D3(BJ)": 1.08, "r²SCAN": 1.32}, "r²SCAN+rVV10": {"it_is": "the highest of a few structures that were relaxed across the path, as no saddle converged near the proposed one", "zero-point_energy_above_the_free_gas's_eV": 0.02, "gas's_wavenumbers_per_cm": [160, 180], "nearest_contacts_Å": "Ar···As 3.09, Ar···Se 3.09, Ar···As 3.17, Ar···Se 3.21, Ar···Se 3.26, Ar···Se 3.29", "gas's_Bader_charge": -0.05, "from_its_centre_to_the_untouched_film's_nearest_atom_Å": 2.1, "film's_largest_move_Å": "Se 1.03", "film's_strain_energy_eV": 0.65, "film's_bonds_changed": "none", "film's_atoms_within_4_Å_of_that_centre": "As -0.07 0.95 2.93; Se 2.75 0.62 -1.28; As -3.08 -0.33 -0.64; Se -2.19 -2.32 0.41; Se -1.44 2.45 1.59; Se -0.09 -1.50 -2.93; As 3.19 -0.04 1.04; Se 2.12 1.82 2.28; As 2.31 -1.53 -2.43; As -1.08 -3.22 -1.57; Se 2.19 -3.07 -0.61; As -3.40 1.01 1.44"}}, "barrier_to_diffusion_eV": {"r²SCAN+rVV10": 1.07, "rev-vdW-DF2": 0.94, "PBE0-D3(BJ)": 1.1, "r²SCAN": 1.07}, "the_step_across_that_top_in_r²SCAN+rVV10": {"gas's_move_Å": 5.3, "film's_largest_move_Å": 1.3, "smallest_ring_found_that_the_gas_passes_through": "As₆Se₅", "top_above_the_minima_on_its_two_sides,_at_the_relaxations'_settings_eV": [0.67, 0.38]}}, "cell 4": {"search": "The potential tried 75 windows and relaxed 84 hops among 79 sites, in 39,952 force calls. The path repeats after 14.6 Å. DFT was run at 5 of its 14 tops, and at 11 of rival paths.", "highest_top": {"energy_above_the_free_gas_eV": {"r²SCAN+rVV10": 0.92, "rev-vdW-DF2": 0.71, "PBE0-D3(BJ)": 0.83, "r²SCAN": 1.17}, "r²SCAN+rVV10": {"it_is": "the highest of a few structures that were relaxed across the path, as no saddle converged near the proposed one", "zero-point_energy_above_the_free_gas's_eV": 0.01, "gas's_wavenumbers_per_cm": [70, 170], "nearest_contacts_Å": "Ar···As 3.07, Ar···Se 3.15, Ar···As 3.16, Ar···As 3.45, Ar···Se 3.48, Ar···Se 3.54", "gas's_Bader_charge": -0.03, "from_its_centre_to_the_untouched_film's_nearest_atom_Å": 1.71, "film's_largest_move_Å": "Se 2.16", "film's_strain_energy_eV": 0.84, "film's_bonds_changed": "none", "film's_atoms_within_4_Å_of_that_centre": "As -1.89 0.97 -2.22; Se 0.69 -2.25 2.10; As 2.47 -1.92 0.39; As -2.22 1.69 2.03; Se 3.34 0.35 0.90; Se -1.02 3.11 -1.35; As 1.57 1.04 -3.22"}}, "barrier_to_diffusion_eV": {"r²SCAN+rVV10": 1.09, "rev-vdW-DF2": 0.84, "PBE0-D3(BJ)": 1.01, "r²SCAN": 1.12}, "the_step_across_that_top_in_r²SCAN+rVV10": {"gas's_move_Å": 4.9, "film's_largest_move_Å": 2.4, "smallest_ring_found_that_the_gas_passes_through": "our search found none, but can miss a large one", "top_above_the_minima_on_its_two_sides,_at_the_relaxations'_settings_eV": [0.1, 1.09]}}, "cell 5": {"search": "The potential tried 72 windows and relaxed 33 hops among 35 sites, in 18,717 force calls. The path repeats after 14.9 Å. DFT was run at 2 of its 7 tops, and at 2 of rival paths.", "highest_top": {"energy_above_the_free_gas_eV": {"r²SCAN+rVV10": 0.84, "rev-vdW-DF2": 0.85, "PBE0-D3(BJ)": 0.82, "r²SCAN": 1.07}, "r²SCAN+rVV10": {"it_is": "the highest of a few structures that were relaxed across the path, as no saddle converged near the proposed one", "zero-point_energy_above_the_free_gas's_eV": 0.02, "gas's_wavenumbers_per_cm": [110, 140], "nearest_contacts_Å": "Ar···As 3.21, Ar···Se 3.23, Ar···Se 3.31, Ar···Se 3.44, Ar···As 3.51, Ar···Se 3.54", "gas's_Bader_charge": -0.05, "from_its_centre_to_the_untouched_film's_nearest_atom_Å": 1.73, "film's_largest_move_Å": "Se 1.54", "film's_strain_energy_eV": 0.73, "film's_bonds_changed": "none", "film's_atoms_within_4_Å_of_that_centre": "As 2.55 -0.31 -1.93; Se -0.37 0.20 3.20; Se -1.77 -0.43 -2.76; Se 1.43 3.00 0.89; As -3.48 -0.11 0.42; Se -0.88 -3.38 -0.60; As 0.40 2.48 3.03; As -0.68 -2.59 -2.90"}}, "barrier_to_diffusion_eV": {"r²SCAN+rVV10": 1.01, "rev-vdW-DF2": 1.01, "PBE0-D3(BJ)": 0.99, "r²SCAN": 1.02}, "the_step_across_that_top_in_r²SCAN+rVV10": {"gas's_move_Å": 3.5, "film's_largest_move_Å": 2.0, "smallest_ring_found_that_the_gas_passes_through": "our search found none, but can miss a large one", "top_above_the_minima_on_its_two_sides,_at_the_relaxations'_settings_eV": [0.47, 0.28]}}}, "notes_on_the_results": {"doubts": ["The search in cell 4 stopped at its limit, so a lower path is more likely to have been missed there."]}, "run_times": ["r²SCAN+rVV10 relaxation and vibrations of the free gas, in VASP (1 atoms): 98 s on 16 vCPUs (Intel Xeon).", "single points in r²SCAN+rVV10, then rev-vdW-DF2, then r²SCAN, then PBE0-D3(BJ), in VASP, 16 runs (1 to 106 atoms): 177 to 9,540 s each on 16 vCPUs (AMD EPYC, Intel Xeon).", "r²SCAN+rVV10 relaxation of the film alone, in VASP, 15 runs (105 atoms): 511 to 1,946 s each on 16 vCPUs (AMD EPYC, Intel Xeon).", "the search for sites and paths with the learned potential PET-MAD-S 1.6, 5 runs (106 atoms): 1,997 to 4,662 s each on 16 vCPUs (AMD EPYC).", "r²SCAN+rVV10 relaxation of the gas at a site, in VASP, 19 runs (106 atoms): 404 to 1,904 s each on 16 vCPUs (AMD EPYC, Intel Xeon).", "r²SCAN+rVV10 search for the saddle at a top, in VASP, 54 runs (106 atoms): 1,095 to 6,061 s each on 16 vCPUs (AMD EPYC, Intel Xeon).", "r²SCAN+rVV10 second search for a saddle, with the electrons converged to 1e-7 eV, in VASP, 5 runs (106 atoms): 1,831 to 2,342 s each on 16 vCPUs (AMD EPYC, Intel Xeon).", "r²SCAN+rVV10 relaxations from both sides of the highest top, in VASP, 5 runs (106 atoms): 1,871 to 3,840 s each on 16 vCPUs (AMD EPYC).", "single points in r²SCAN+rVV10, in VASP, 10 runs (105 atoms): 620 to 1,518 s each on 16 vCPUs (AMD EPYC, Intel Xeon).", "r²SCAN+rVV10 vibrations of the gas in the held film, in VASP, 10 runs (106 atoms): 711 to 1,940 s each on 16 vCPUs (AMD EPYC, Intel Xeon)."]}